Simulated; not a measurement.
{"formula": "FeNiRh4", "space_group": "Pmmm", "property": "Bader charges", "method": {"name": "r²SCAN, with Bader's analysis of the density", "program": "our DFT code", "known_error": "In our tests on over 100 crystals, our DFT code's and VASP's mean charges of an element differed by 0.01 e in the median, and by about 0.3 e at most, in perchlorates, where our DFT code's match a calculation with all the electrons."}, "notes": ["Sites are numbered by element in the order of the structure's list, and are given only where an element's atoms differ by 0.05 e or more.", "A Bader charge is not an oxidation state: in a salt it's usually smaller, and in an alloy it also counts how the atoms share the space.", "Our own script averages the atoms' charges, and gives any maximum of the density on a bond between two like atoms of a non-metal or metalloid to those atoms.", "Electrons between the atoms, as in an electride, count as an atom's unless the density has a maximum there.", "The remaining notes are on the crystal's structure and ground state.", "r²SCAN puts the magnetic metals Cr, Fe and Co too low in energy beside many of their compounds, so one that has been made can seem unstable, most of all where that element is among its competing phases.", "r²SCAN can give a metal moments that are too large, or that the real one lacks, and can choose the wrong order."], "caution": "The crystal's structure or ground state is in some doubt; see the notes after the results.", "structure": {"cell": {"a": 2.688, "b": 3.672, "c": 7.956}, "sites": [["Fe", "1a", 0, 0, 0], ["Ni", "1h", 0.5, 0.5, 0.5], ["Rh", "2q", 0, 0, 0.3378], ["Rh", "2t", 0.5, 0.5, 0.1665]], "relaxed_in": "r²SCAN", "starting_structure": "a calculated one from the Alexandria database"}, "values": {"mean_charges_e": {"Fe": 0.64, "Ni": 0.19, "Rh": -0.21}, "charges_of_unlike_sites_e": {"Rh1": -0.14, "Rh2": -0.28}, "mean_basin_volumes_Å3": {"Fe": 10.2, "Ni": 10.5, "Rh": 14.5}}, "ground_state": {"method": "r²SCAN", "program": "our DFT code", "energy_above_hull_meV_per_atom": 88, "magnetic_order": "ferrimagnetic"}, "notes_on_the_results": {"notes": ["The remaining notes are on the crystal's structure and ground state.", "In its magnetic order, a distortion shifts atoms by up to 0.01 Å, which is averaged out in the structure that is given."]}, "run_times": {"this_property": ["Our DFT code, r²SCAN single point with Bader charges (24 atoms, 300 k-points, spin-polarised): 3.8 min on 16 vCPUs (AMD EPYC)."]}}